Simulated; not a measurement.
{"formula": "MgTi2Ir5B2", "space_group": "P4/mbm", "property": "Mössbauer parameters", "of": {"nucleus": "193Ir"}, "method": {"name": "r²SCAN", "program": "dft", "known_error": "These runs use the DFT code's usual PAW data, as the ground state did."}, "notes": ["The hyperfine field rests on the calculated magnetic order, leaves out its orbital and dipolar parts, which can be as large, and isn't given as a value. It has hardly been tested at this nucleus, and may be several times off.", "Spin–orbit coupling is left out, which can move the gradients at and beside Ir. In our tests it moved some heavy elements' by next to nothing, and Bi's in Bi₂Se₃ by over half.", "The gradients are those of the magnetic state, whose order, uneven filling of the orbitals or slight distortion can give a site a gradient or an asymmetry that the structure's symmetry forbids.", "Where the asymmetry is near 1, the signs and Vzz's axis say little.", "A range runs over a site's atoms, which the magnetic state makes differ."], "caution": "Some of these results are doubtful; see the notes after them.", "structure": {"cell": {"a": 9.335, "c": 2.972}, "sites": [["Mg", "2a", 0, 0, 0], ["Ti", "4g", 0.1773, 0.6773, 0], ["Ir", "2c", 0, 0.5, 0.5], ["Ir", "8j", 0.0711, 0.2181, 0.5], ["B", "4g", 0.3748, 0.8748, 0]], "relaxed_in": "r²SCAN", "starting_structure": "a calculated one from the Alexandria database"}, "values": {"sites": {"Ir1": {"isomer_shift_mm_per_s": 0.25, "quadrupole_splitting_mm_per_s": 2.5, "Vzz_1e21_V_per_m2": 15.4, "asymmetry": 0.57, "Vzz_axis": "along c", "contact_hyperfine_field_T": null}, "Ir2": {"isomer_shift_mm_per_s": 0.0, "quadrupole_splitting_mm_per_s": 0.81, "Vzz_1e21_V_per_m2": {"from": 4.53, "to": 4.7}, "asymmetry": {"from": 0.93, "to": 0.97}, "contact_hyperfine_field_T": null}}, "mean_isomer_shift_mm_per_s": 0.05}, "ground_state": {"method": "r²SCAN", "program": "dft", "energy_above_hull_meV_per_atom": 76, "magnetic_order": "antiferromagnetic", "kind_of_order_is_decided_in_this_method": false}, "notes_on_the_results": {"notes": ["The parameters are for atoms at rest. Velocities are for the γ ray of 73 keV. The splitting has the sign of eQVzz, for the ground level's tabulated quadrupole moment Q of +751 mb (Stone, IAEA, INDC(NDS)-0833, 2021). A site's number counts its element's sites in the structure's order.", "At Ir1 the calculation gives a contact hyperfine field of zero.", "At Ir2, a coarser mesh of k-points changes the quadrupole splitting by 0.05 mm/s.", "At Ir2 the asymmetry is so near 1 that the quadrupole splitting and Vzz have no sign.", "At Ir2 the calculation gives a contact hyperfine field of size 1.2 to 7.7 T.", "By Löwdin's projections in the DFT code, Ir1's d orbitals hold 7.87 electrons, and dxy + dx²−y² − (dxz + dyz)/2 − dz² is +0.03, with z along the axis of Vzz; Ir2's d orbitals hold 8.04 electrons, and dxy + dx²−y² − (dxz + dyz)/2 − dz² is +0.04, with z along the axis of Vzz. These counts move charge from anions to cations, so they compare only between sites with like neighbours, and to about 0.03 electron. A positive imbalance makes Vzz more positive, but uneven p orbitals, which aren't counted, often outweigh it.", "The isomer shift is against Ir metal, from the density at the nucleus by a straight line that is fitted to the measured shifts of 7 sites. So few sites make the known error itself unsure, and five of them are complex ions, which we calculated in salts of our own choice.", "The remaining notes are on the crystal's structure and ground state.", "The magnetic order is undecided, since the lowest states are too close to rank with confidence. DFT often gives a metal weak moments that the real one lacks, so this one's may not be real."]}, "run_times": {"this_property": ["r²SCAN single point with electric field gradients (40 atoms, 198 k-points, spin-polarised): 2.2 min on 16 vCPUs (Intel Xeon).", "r²SCAN single point with electric field gradients on a coarser k-mesh as a check (40 atoms, 112 k-points, spin-polarised): 92 s on 16 vCPUs (Intel Xeon).", "r²SCAN single point (40 atoms, 176 k-points, spin-polarised): 4.9 min on 16 vCPUs (Intel Xeon).", "Together these used 2.3 vCPU-hours."]}}